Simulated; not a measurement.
{"formula": "Li2PaRuO6", "space_group": "R-3", "property": "Bader charges", "method": {"name": "r²SCAN, with Bader's analysis of the density", "program": "our DFT code", "known_error": "In our tests on over 100 crystals, our DFT code's and VASP's mean charges of an element differed by 0.01 e in the median, and by about 0.3 e at most, in perchlorates, where our DFT code's match a calculation with all the electrons."}, "notes": ["A Bader charge is not an oxidation state: in a salt it's usually smaller, and in an alloy it also counts how the atoms share the space.", "Our own script averages the atoms' charges, and gives any maximum of the density on a bond between two like atoms of a non-metal or metalloid to those atoms.", "The values leave out spin–orbit coupling.", "The remaining notes are on the crystal's structure and ground state.", "Few compounds of Pa have been made, so a missing competing phase is likelier than usual.", "A non-collinear magnetic order, of which none was calculated, may be lower.", "The magnetic orders were compared without spin–orbit coupling, which is strong on Ru, and can change which is lowest.", "r²SCAN can choose the wrong magnetic order, or give one to a crystal that really has none."], "caution": "The crystal's structure or ground state is in some doubt; see the notes after the results.", "structure": {"cell": {"a": 5.133, "c": 15.035}, "sites": [["Li", "6c", 0, 0, 0.2029], ["Pa", "3a", 0, 0, 0], ["Ru", "3b", 0, 0, 0.5], ["O", "18f", 0.0089, 0.3696, 0.2406]], "relaxed_in": "r²SCAN", "starting_structure": "a calculated one from the Alexandria database"}, "values": {"mean_charges_e": {"Li": 0.9, "Pa": 3.0, "Ru": 2.19, "O": -1.17}, "mean_basin_volumes_Å3": {"Li": 3.0, "Pa": 15.9, "Ru": 9.7, "O": 13.8}}, "ground_state": {"method": "r²SCAN", "program": "our DFT code", "energy_above_hull_meV_per_atom": 47, "magnetic_order": "antiferromagnetic"}, "notes_on_the_results": {"notes": ["The remaining notes are on the crystal's structure and ground state.", "Without a U, the gap in r²SCAN of a compound with moments on an open d shell can be several times too narrow."]}, "run_times": {"this_property": ["Our DFT code, r²SCAN single point with Bader charges (20 atoms, 192 k-points, spin-polarised): 31 s on 16 vCPUs (AMD EPYC)."]}}